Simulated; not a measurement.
{"formula": "MgPd2Zn3", "space_group": "C2/m", "property": "orbital make-up of the electronic states", "method": {"name": "r²SCAN, with Löwdin's projections of the states", "program": "our DFT code", "known_error": "In our tests on 61 crystals, our DFT code and VASP agreed within 0.05 eV on a centre and 1 point on a share nine times in ten, but another choice of orbitals often changes a share by 10 to 60% of itself, and typically moves a centre by 0.1 eV, or by 0.3 for an early metal's d and 0.7 for a metal's p."}, "notes": ["Our DFT code projects the states on free atoms' orbitals, made orthogonal by Löwdin's method, and our own script averages over energy, so counts and shares are approximate.", "A shell's centre is the mean energy of the middle 80% of its filled states, over all its element's atoms, and its marks are the means around their 10% and 90% points. Its count includes its share of the bonds, so a formally empty shell has one too.", "In our tests against measurement (in arXiv:1505.05245 and arXiv:2007.11150), r²SCAN put the d states of Zn and Cd 1.6 to 3.2 eV too high.", "Energies are from the Fermi level, and states are counted down to −12 eV, or −17 for Zn 3d. A shell may have gaps between its marks, so its centre is a mean and needn't be a level. Weight in a distant band can pull a mark far out, and the centre too.", "Densities of states are of both spins, and are converged to about 5%, except beside narrow peaks and in dips. Those at the Fermi level are averaged over about 0.1 eV, so beside a steep edge they take in its tail."], "caution": "Some of these results are doubtful; see the notes after them.", "structure": {"cell": {"a": 14.535, "b": 3.558, "c": 8.283, "beta": 124.77}, "sites": [["Mg", "4i", 0.0917, 0, 0.4749], ["Pd", "4i", 0.2391, 0, 0.3495], ["Pd", "4i", 0.4163, 0, 0.2709], ["Zn", "4i", 0.082, 0, 0.9618], ["Zn", "4i", 0.2511, 0, 0.879], ["Zn", "4i", 0.4163, 0, 0.7871]], "relaxed_in": "r²SCAN", "starting_structure": "a calculated one from the Alexandria database"}, "values": {"filled_shells": {"Pd 4d": {"electrons_per_atom": 9.6, "centre_eV": -3.19, "lower_mark_eV": -4.8, "upper_mark_eV": -1.9}, "Zn 3d": {"electrons_per_atom": 10.0, "centre_eV": -7.59, "lower_mark_eV": -8.1, "upper_mark_eV": -7.1}}, "states_at_the_fermi_level_per_eV_per_atom": 0.28, "mean_states_per_eV_per_atom_in_ranges_from_the_fermi_level": {"−1.5 to 0 eV": 0.33, "−0.3 to 0 eV": 0.29, "0 to 0.3 eV": 0.28, "0 to 1.5 eV": 0.24}, "shares_at_the_fermi_level_percent": {"Pd 4d": 16, "Zn 3d": 1, "the rest": 83}, "states_at_the_fermi_level_per_eV_per_atom_of_its_element": {"Pd 4d": 0.13, "Zn 3d": 0.006}}, "ground_state": {"method": "r²SCAN", "program": "our DFT code", "energy_above_hull_meV_per_atom": 52, "magnetic_order": "none"}, "notes_on_the_results": {"notes": ["Within 1.5 eV of the Fermi level the density of states, per eV and atom and averaged over about 0.1 eV, is highest (0.48) at the lower end of that range. Within 1.5 eV of the Fermi level it is lowest (0.18) at the upper end of that range.", "The rest of the states lies in shells that aren't named, such as most elements' outer s, or in no orbital, as between the atoms. At the Fermi level it is so large that the named shells are a poor description. Most metals' empty p shells aren't projected on, so their neighbours' counts and shares take in part of that weight."]}, "run_times": {"this_property": ["Our DFT code, r²SCAN single point with density of states (12 atoms, 11×11×11 k-mesh, 20×20×20 k-mesh for the density of states): 2.6 min on 16 vCPUs (AMD EPYC)."]}}